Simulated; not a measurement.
{"formula": "Co2AlB2", "space_group": "P4/mbm", "property": "electric field gradients and quadrupole couplings", "method": {"name": "r²SCAN", "program": "dft", "known_error": "In our tests on 74 crystals, none a known magnet or with a U, 83 quadrupole couplings lay typically 10% from the measured ones, but small ones can be far off, and in four salts with nearly degenerate d orbitals Fe's Mössbauer splittings were mostly 1.6 to 3 times too large."}, "notes": ["The gradients are for atoms at rest. Vzz is the tensor's principal value of largest size. A coupling is the size of eQVzz/h, for the isotope's tabulated quadrupole moment Q (Stone, IAEA, INDC(NDS)-0833, 2021).", "The remaining notes are on the crystal's structure and ground state.", "r²SCAN puts the magnetic metals Cr, Fe and Co too low in energy beside many of their compounds, so one that has been made can seem unstable, most of all where that element is among its competing phases.", "r²SCAN can give a metal moments that are too large, or that the real one lacks, and can choose the wrong order."], "caution": "Some of these results are doubtful; see the notes after them.", "structure": {"cell": {"a": 5.719, "c": 2.63}, "sites": [["Co", "4g", 0.178, 0.678, 0], ["Al", "2b", 0, 0, 0.5], ["B", "4h", 0.3892, 0.8892, 0.5]], "relaxed_in": "r²SCAN", "starting_structure": "a calculated one from the Alexandria database"}, "values": {"sites": {"Co": {"Vzz_1e21_V_per_m2": 6.09, "asymmetry": 0.64, "isotope": "59Co", "quadrupole_coupling_size_MHz": 61.9, "highest_NQR_line_MHz": 12.7}, "Al": {"Vzz_1e21_V_per_m2": 0.27, "asymmetry": 0.73, "Vzz_axis": "at right angles to c", "isotope": "27Al", "quadrupole_coupling_size_MHz": 0.961, "highest_NQR_line_MHz": 0.266}, "B": {"Vzz_1e21_V_per_m2": -0.67, "asymmetry": 0.68, "isotope": "11B", "quadrupole_coupling_size_MHz": 0.655, "highest_NQR_line_MHz": 0.352}}}, "ground_state": {"method": "r²SCAN", "program": "dft", "energy_above_hull_meV_per_atom": 89, "magnetic_order": "antiferromagnetic", "kind_of_order_is_decided_in_this_method": false}, "notes_on_the_results": {"notes": ["By Löwdin's projections, Al's p orbital along the axis of Vzz holds 0.71 electrons, and the two across it 0.75 each on average. These counts move charge from anions to cations, so they compare only between sites with like neighbours, and to about 0.03 electron. In our tests an imbalance of under 0.2 electron followed the gradient poorly.", "At Co and B, a coarser mesh of k-points may change the gradient by up to a quarter, or by 0.04 × 10²¹ V/m² where it is small.", "The gradients are those of the magnetic state, whose order, uneven filling of the orbitals or slight distortion can give a site a gradient or an asymmetry that the structure's symmetry forbids. Where it makes a site's atoms differ, the largest is given. Vzz runs from +4.73 to +6.09 at Co and from −0.67 to −0.59 at B. An NQR line leaves out the hyperfine field of that order, which would split it.", "The remaining notes are on the crystal's structure and ground state.", "Another structure of this formula, one built by analogy with a form of Fe₂AlB₂, in space group Cmmm, lies 21 meV per atom below the crystal.", "The magnetic order is undecided, since the lowest states are too close to rank with confidence.", "In its magnetic order, a distortion strains the crystal by up to 0.2% and shifts atoms by up to 0.02 Å, which is averaged out in the structure that is given."]}, "run_times": {"this_property": ["r²SCAN single point with electric field gradients, 2 runs (20 atoms, spin-polarised): 27 s (500 k-points) and 41 s (1,080 k-points) on 16 vCPUs (AMD EPYC).", "r²SCAN single point (20 atoms, 468 k-points, spin-polarised): 33 s on 16 vCPUs (AMD EPYC).", "Together these used 27 vCPU-minutes."]}}